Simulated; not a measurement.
{"formula": "EuCl2", "space_group": "Pnma", "property": "magnetic ground state among collinear orders", "method": {"name": "r²SCAN+rVV10", "program": "dft", "known_error": "On compounds whose moments are Eu's in our tests, it told rightly whether a magnet has a net moment or is an antiferromagnet in 40 of 65, gave a net moment to 25 of the 51 antiferromagnets, and gave moments to all 6 that have no magnetic order. Its competing phases and elements may have used one too. Put on one zero, their energies agreed within 0.13 meV per atom in nine of ten, but about one magnetic run in fifty ended in another state."}, "notes": ["The moments are spins alone, and a site's is that within a sphere whose radius is about 0.4 of its atom's shortest bond.", "r²SCAN can make the volume of a compound of divalent Eu 5% too small.", "Going by its formulas, the lowest mixture of competing phases holds more trivalent Eu than the crystal does. r²SCAN binds that ion too weakly, and so puts the crystal too low against that mixture, by up to about 30 meV per atom.", "r²SCAN puts europium's filled 4f states too high, so the real gap may be much wider than r²SCAN's."], "caution": "Some of these results are doubtful; see the notes after them.", "structure": {"cell": {"a": 7.447, "b": 4.435, "c": 8.902}, "sites": [["Eu", "4c", 0.2496, 0.25, 0.118], ["Cl", "4c", 0.0248, 0.25, 0.8334], ["Cl", "4c", 0.1435, 0.25, 0.4291]], "relaxed_in": "r²SCAN+rVV10", "starting_structure": "a calculated one from the Materials Project"}, "values": {"magnetic_order": "ferromagnetic", "kind_of_order_is_decided_in_this_method": true, "net_moment_μB_per_formula_unit": 7.0, "magnetisation_T": 1.11, "site_moments_μB": {"Eu": 6.87}, "list_of_orders": [{"order": "parallel spins", "energy_meV_per_magnetic_atom": 0}, {"order": "spins opposed in half of the Eu–Eu pairs at 4.40 Å, none at 4.43 Å, none at 4.97 Å and half at 6.25 Å", "energy_meV_per_magnetic_atom": 1.4}, {"order": "spins opposed in 1/4 of the Eu–Eu pairs at 4.40 Å, none at 4.43 Å, half at 4.97 Å and 1/4 at 6.25 Å", "energy_meV_per_magnetic_atom": 1.5}, {"order": "spins opposed in half of the Eu–Eu pairs at 4.40 Å, none at 4.43 Å, half at 4.97 Å and half at 6.25 Å", "energy_meV_per_magnetic_atom": 1.8}, {"order": "spins opposed in all of the Eu–Eu pairs at 4.40 Å, none at 4.43 Å, none at 4.97 Å and all at 6.25 Å", "energy_meV_per_magnetic_atom": 2.5}]}, "measured": ["The measured magnetic order is ferromagnetic, at low temperature (quoted by Straus et al., arXiv:2207.14330, 2022).", "A real order can be non-collinear, or repeat over a longer distance than any of the few arrangements that are calculated."], "ground_state": {"method": "r²SCAN+rVV10", "program": "dft", "energy_above_hull_meV_per_atom": 0}, "notes_on_the_results": {"notes": ["By their coarse meshes of k-points, the list's energies can be several meV off.", "The pairs that Cl bridges at over 140° are Eu–Cl–Eu at 6.25 Å (153°).", "This is the lowest state found from 12 collinear starts. The list's distances and energies, per Eu, are from rougher runs with fewer k-points, on the structure relaxed from parallel spins. With the full k-points, and relaxed only where that promised a gain, the best other state lies 1.4 meV per Eu higher. The list leaves out further states, from +2.5 up."]}}